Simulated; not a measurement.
{"formula": "PO2F", "space_group": "P2_12_12_1", "property": "band gap", "method": {"name": "HSE06, without phonons or spin–orbit coupling, but for the values that name the coupling", "program": "dft"}, "notes": ["Coordinates of k are in the reciprocal axes of the conventional cell."], "caution": "The crystal's structure or ground state is in some doubt; see the notes after the results.", "values": {"band_gap_eV": 7.71, "gap_type": "indirect", "valence_top_at": "zone-boundary point k = (0.5, 0.5, 0)", "conduction_bottom_at": "Γ", "least_direct_gap_eV": 7.79, "least_direct_gap_at": "Γ", "band_gap_with_spin_orbit_eV": 7.71}, "structure": {"cell": {"a": 4.597, "b": 4.745, "c": 8.902}, "sites": [["P", "4a", 0.3104, 0.1588, 0.0941], ["O", "4a", 0.134, 0.2812, 0.9558], ["O", "4a", 0.2365, 0.2608, 0.2421], ["F", "4a", 0.2192, 0.158, 0.5698]], "relaxed_in": "r²SCAN+rVV10", "starting_structure": "a calculated one from the Open Quantum Materials Database"}, "ground_state": {"method": "r²SCAN+rVV10", "program": "dft", "energy_above_hull_meV_per_atom": 15, "band_gap_eV": 6.43, "magnetic_order": "none"}, "notes_on_the_results": {"notes": ["Spin–orbit coupling doesn't change the gap in r²SCAN on this structure, and so is taken not to change HSE06's.", "The remaining notes are on the crystal's structure and ground state.", "The crystal's relaxation moved far from the starting structure."], "on_the_method": {"known_error": "In our tests on 19 crystals other than halides to which it gave over 6 eV, HSE06 missed the measured gap, mostly an edge of absorption, by 0.65 eV on average, and was usually too narrow."}}, "run_times": {"this_property": ["HSE06 single point with band energies (16 atoms, 32 k-points, bands at 1 k-point): 19 s on 16 vCPUs (AMD EPYC).", "r²SCAN single point, 2 runs (16 atoms): 11 s (48 k-points) and 25 s (192 k-points) on 4 vCPUs (AMD EPYC).", "r²SCAN single point with band energies (16 atoms, 48 k-points, bands at 84 k-points): 13 s on 16 vCPUs (AMD EPYC).", "r²SCAN single point with band energies (16 atoms, 48 k-points, bands at 19 k-points): 15 s on 4 vCPUs (AMD EPYC).", "r²SCAN+SOC single point with band energies (16 atoms, 48 k-points, with a search for the band edges over many further k-points): 44 s on 16 vCPUs (AMD EPYC).", "Together these used 24 vCPU-minutes.", "Of these, the runs added for a study of the band edges with spin–orbit coupling (methods run: r²SCAN, r²SCAN+SOC) used 19 vCPU-minutes.", "A calculation may also rest on runs that weren't added for it."]}}